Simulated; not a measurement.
{"formula": "Sc4CoCu2Al", "space_group": "R-3m", "property": "magnetic moments under pressure", "method": {"name": "r²SCAN, from cells of slightly less and more volume with the shape and atoms relaxed, at 0 K", "program": "dft", "known_error": "In our tests of r²SCAN on three strongly magnetic metals, the net moment's fall with pressure was within 12% of the measured one in two of them, but three times too small in YFe₂, and in 29 crystals whose d ln m/d ln V was 1 or more, another meta-GGA found no magnetic order in half, and typically differed by a factor of two in the rest."}, "notes": ["The remaining notes are on the crystal's structure and ground state.", "r²SCAN puts the magnetic metals Cr, Fe and Co too low in energy beside many of their compounds, so one that has been made can seem unstable, most of all where that element is among its competing phases.", "r²SCAN can give a metal moments that are too large, or that the real one lacks, and can choose the wrong order."], "values": {"log_moment_slope_with_log_volume": 2.83, "hydrostatic_bulk_modulus_GPa": 88.4}, "structure": {"cell": {"a": 4.602, "c": 22.56}, "sites": [["Sc", "6c", 0, 0, 0.1172], ["Sc", "6c", 0, 0, 0.3689], ["Co", "3a", 0, 0, 0], ["Cu", "6c", 0, 0, 0.2434], ["Al", "3b", 0, 0, 0.5]], "relaxed_in": "r²SCAN", "starting_structure": "a calculated one from the Alexandria database"}, "ground_state": {"method": "r²SCAN", "program": "dft", "energy_above_hull_meV_per_atom": 38, "magnetic_order": "ferrimagnetic"}, "notes_on_the_results": {"notes": ["With 2% less and more volume (steps of 0.02 in ln V), and the shape and atoms relaxed, in the same magnetic order, the pressure changes by +1.84 and −1.70 GPa, which is a bulk modulus of 88.4 GPa. Each 1% of volume changes a by 0.33% and c by 0.34%.", "The integral of the spin density's size, which is 0.31 μB per atom, changes by −5.98% when squeezed and by +5.35% when stretched, so d ln m/d ln V is 2.83. The net moment changes by −0.005 and +0.006 μB per formula unit."]}, "run_times": {"this_property": ["r²SCAN relaxation in a fixed cell, 5 runs (8 atoms, 864 k-points, spin-polarised): from 21 s (3 steps) to 42 s (4 steps) on 16 vCPUs (AMD EPYC), summing to 2.4 min."]}}